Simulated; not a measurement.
{"formula": "U3Bi4", "space_group": "I-43d", "property": "Bader charges", "method": {"name": "r²SCAN+rVV10, with Bader's analysis of the density", "program": "our DFT code", "known_error": "In our tests on over 100 crystals, our DFT code's and VASP's mean charges of an element differed by 0.01 e in the median, and by about 0.3 e at most, in perchlorates, where our DFT code's match a calculation with all the electrons."}, "notes": ["A Bader charge is not an oxidation state: in a salt it's usually smaller, and in an alloy it also counts how the atoms share the space.", "Our own script averages the atoms' charges, and gives any maximum of the density on a bond between two like atoms of a non-metal or metalloid to those atoms.", "Electrons between the atoms, as in an electride, count as an atom's unless the density has a maximum there.", "The values leave out spin–orbit coupling.", "The remaining notes are on the crystal's structure and ground state.", "A partly filled 5f shell has several states in r²SCAN, and a calculation can end in one that is up to 0.1 eV per atom above the lowest, with another gap and another ranking of the magnetic orders. In our tests, r²SCAN's volumes for metals with moments on uranium ran from 4% too small to 7% too large.", "DFT can miss strong correlation in the 5f bands of uranium, so the real states at the Fermi level may be quite different.", "r²SCAN+rVV10 can give a metal moments that are too large, or that the real one lacks, and can choose the wrong order."], "caution": "The crystal's structure or ground state is in some doubt; see the notes after the results.", "structure": {"cell": {"a": 9.468}, "sites": [["U", "12a", 0.375, 0, 0.25], ["Bi", "16c", 0.0783, 0.0783, 0.0783]], "relaxed_in": "r²SCAN+rVV10", "starting_structure": "a calculated one from the Materials Project"}, "values": {"mean_charges_e": {"U": 1.4, "Bi": -1.05}, "mean_basin_volumes_Å3": {"U": 24.5, "Bi": 34.7}}, "ground_state": {"method": "r²SCAN+rVV10", "program": "our DFT code", "energy_above_hull_meV_per_atom": 18, "magnetic_order": "antiferromagnetic", "kind_of_order_is_decided_in_this_method": false}, "notes_on_the_results": {"notes": ["The remaining notes are on the crystal's structure and ground state.", "The ground state's moments on uranium are the spins alone, without the orbital moments that spin–orbit coupling brings. The real moments on uranium, and their order, may be quite different, and in many such metals they vanish.", "The magnetic order is undecided, since the lowest states are too close to rank with confidence.", "In its magnetic order, a distortion strains the crystal by up to 0.8% and shifts atoms by up to 0.03 Å, which is averaged out in the structure that is given."]}, "run_times": {"this_property": ["Our DFT code, r²SCAN+rVV10 single point with Bader charges, with its SCF unconverged (14 atoms, 6×6×6 k-mesh, spin-polarised): 11 min on 16 vCPUs (AMD EPYC).", "Our DFT code, r²SCAN+rVV10 single point with Bader charges (14 atoms, 6×6×6 k-mesh, spin-polarised): 12 min on 32 vCPUs (AMD EPYC).", "Together these used 9.4 vCPU-hours."]}}